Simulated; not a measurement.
{"formula": "CuCoO3", "space_group": "R-3", "property": "phonon spectrum", "method": {"name": "harmonic phonons by finite displacements in r²SCAN+U", "program": "The DFT code for the forces and phonopy 4.13 for the interpolation, with our own scripts for the force constants and sums", "known_error": "In our tests of r²SCAN on magnetic insulators, mostly with a U, the highest optical frequency at Γ, without any longitudinal shift, was typically 1% from the measured one and at worst 35% (17 crystals), and the entropy, which lacks the spins' part, up to 22% too low (4)."}, "notes": ["The force constants are from frozen waves at 4 distinct wavevectors, on a superlattice that is at least 9 Å across.", "The LO–TO splitting is from Born charges and ε∞ found by perturbation theory with PBEsol+U, on the crystal as relaxed in PBEsol+U, with a U of 3.32 eV on Co and 7 eV on Cu, so the longitudinal modes and the highest frequency are less sure than the rest.", "On a superlattice under 10 Å across the displacements may be off by 5% or more, since it has few of the long waves on which they rest.", "The sums over the modes are given whether or not the crystal survives to each temperature, and leave out anharmonicity, thermal expansion and the spins' part.", "An instability between the calculated wavevectors could be missed, as could a weak one to a uniform strain.", "The Debye temperature is that of a Debye spectrum with the same mean frequency, and can lie far from the usual one, which rests on the sound waves.", "The dispersion's lines are in the reciprocal axes of the conventional cell, and run from Γ up to the wave that doubles the primitive cell. A point with * is interpolated, which is least sure for the lowest branches, and can make a real mode imaginary. At ζ = 0 the longitudinal modes have their shift for that direction. On a superlattice under 10 Å across, a low mode with * can be off by half or more, as one was in our test of HfVGe.", "Wavevectors q are in the reciprocal axes of the conventional cell.", "The remaining notes are on the crystal's structure and ground state.", "r²SCAN binds monovalent Cu in oxides too weakly against divalent Cu and the metal, by about 0.1 eV for each Cu atom in our test against measurement. So it makes Cu₂O unstable against CuO and Cu, though the real one is stable.", "r²SCAN+U can choose the wrong magnetic order, or give one to a crystal that really has none."], "caution": "The crystal's structure or ground state is in some doubt; see the notes after the results.", "structure": {"cell": {"a": 4.849, "c": 13.228}, "sites": [["Cu", "6c", 0, 0, 0.1468], ["Co", "6c", 0, 0, 0.3441], ["O", "18f", 0.0096, 0.3091, 0.253]], "relaxed_in": "r²SCAN+U (U = 2.3 eV on Co)", "starting_structure": "a calculated one from the Open Quantum Materials Database"}, "values": {"has_imaginary_modes": false, "highest_frequency_cm-1": 640, "optical_frequencies_at_gamma_cm-1": [205, 268, 268, 276, 276, 321, 336, 343, 343, 405, 405, 428, 443, 443, 489, 519, 519, 560, 560, 567, 573, 595, 595, 606, 624, 631, 631], "frequencies_at_zone_boundary_cm-1": {"q = (0, 1/2, 1)": [150, 166, 207, 208, 212, 235, 243, 256, 276, 308, 335, 370, 402, 411, 435, 438, 460, 462, 519, 548, 549, 553, 579, 584, 594, 606, 614, 623, 624, 629], "q = (0, 0, 3/2)": [155, 155, 172, 172, 202, 241, 261, 289, 289, 312, 362, 362, 423, 423, 430, 430, 444, 452, 542, 542, 551, 551, 565, 594, 594, 606, 618, 618, 621, 623], "q = (1/2, 0, 1/2)": [161, 164, 172, 183, 221, 248, 281, 288, 288, 294, 310, 346, 393, 405, 446, 460, 470, 470, 520, 537, 548, 559, 564, 567, 591, 603, 621, 627, 635, 640]}, "dispersion_cm-1": {"(ζ, 0, 0)": {"ζ = 0": [0, 0, 0, 205, 268, 274, 276, 276, 321, 336, 343, 343, 405, 405, 428, 443, 445, 489, 519, 519, 560, 567, 568, 573, 595, 596, 606, 624, 631, 631], "ζ = 3/4*": [134, 139, 192, 213, 216, 222, 260, 276, 289, 312, 342, 354, 402, 420, 438, 445, 451, 464, 530, 538, 547, 562, 568, 582, 591, 606, 611, 624, 626, 632], "ζ = 3/2": [150, 166, 207, 208, 212, 235, 243, 256, 276, 308, 335, 370, 402, 411, 435, 438, 460, 462, 519, 548, 549, 553, 579, 584, 594, 606, 614, 623, 624, 629]}, "(ζ, ζ, 0)": {"ζ = 0": [0, 0, 0, 205, 268, 274, 276, 276, 321, 336, 343, 343, 405, 405, 428, 443, 445, 489, 519, 519, 560, 567, 568, 573, 595, 596, 606, 624, 631, 631], "ζ = 1/3*": [168, 171, 182, 204, 213, 234, 251, 264, 299, 311, 325, 335, 402, 414, 436, 455, 461, 467, 520, 542, 544, 559, 569, 570, 592, 607, 616, 630, 631, 636], "ζ = 1/2": [150, 166, 207, 208, 212, 235, 243, 256, 276, 308, 335, 370, 402, 411, 435, 438, 460, 462, 519, 548, 549, 553, 579, 584, 594, 606, 614, 623, 624, 629]}, "(0, 0, ζ)": {"ζ = 0": [0, 0, 0, 205, 268, 268, 276, 276, 321, 341, 343, 343, 405, 405, 432, 443, 443, 489, 519, 519, 560, 560, 569, 573, 595, 595, 606, 624, 631, 631], "ζ = 3/4*": [86, 86, 134, 207, 229, 229, 284, 284, 311, 326, 357, 357, 407, 407, 432, 442, 442, 475, 526, 526, 559, 559, 566, 588, 593, 593, 609, 625, 625, 629], "ζ = 3/2": [155, 155, 172, 172, 202, 241, 261, 289, 289, 312, 362, 362, 423, 423, 430, 430, 444, 452, 542, 542, 551, 551, 565, 594, 594, 606, 618, 618, 621, 623]}}, "density_of_states": {"bin_width_cm-1": 40, "percent_of_modes": [0, 0, 1, 3, 6, 7, 8, 7, 6, 3, 7, 11, 2, 10, 12, 16, 0]}, "mean_frequency_cm-1": 419, "mean_frequency_by_element_cm-1": {"Cu": 255, "Co": 337, "O": 501}, "debye_temperature_of_the_mean_frequency_K": 804, "widest_gap_cm-1": 28, "branch_groups": [{"branches": 12, "range_cm-1": [0, 370], "kinetic_energy_percent": {"Cu": 46, "Co": 34, "O": 20}}, {"branches": 6, "range_cm-1": [385, 489], "kinetic_energy_percent": {"O": 80, "Co": 16}}, {"branches": 12, "range_cm-1": [517, 640], "kinetic_energy_percent": {"O": 90}}], "zero_point_energy_meV_per_atom": 78.0, "vibrational_free_energy_meV_per_atom": {"50 K": 78, "100 K": 77, "200 K": 72, "298 K": 61, "600 K": -6, "1000 K": -151}, "vibrational_entropy_J_per_K_mol_atoms": {"50 K": 0.3, "100 K": 2.0, "200 K": 7.8, "298 K": 13.9, "600 K": 28.3, "1000 K": 40.3}, "isochoric_heat_capacity_J_per_K_mol_atoms": {"50 K": 0.9, "100 K": 4.7, "200 K": 12.7, "298 K": 17.7, "600 K": 22.7, "1000 K": 24.1}, "isochoric_specific_heat_at_298_K_J_per_g_K": 0.518, "mean_on_site_force_constant_N_per_m": {"Cu": 281, "Co": 458, "O": 252}, "rms_displacement_along_one_axis_at_298_K_Å": {"Cu": 0.055, "Co": 0.048, "O": 0.062}, "rms_displacement_along_one_axis_at_0_K_Å": {"Cu": 0.035, "Co": 0.032, "O": 0.049}, "rms_displacement_by_axis_at_298_K_Å": {"Cu": {"c": 0.056, "perpendicular to c": 0.054}, "Co": {"c": 0.05, "perpendicular to c": 0.048}, "O": {"c": 0.064, "perpendicular to c": 0.061}}}, "ground_state": {"method": "r²SCAN+U", "program": "dft", "energy_above_hull_meV_per_atom": 40, "magnetic_order": "antiferromagnetic"}, "notes_on_the_results": {"notes": ["The optical frequencies at Γ are without the shift of the longitudinal modes, which takes none above the highest.", "The zone's boundary is listed only where a wave doubles the cell. The softest mode there has 47% of its kinetic energy on Cu, 29% on Co and 24% on O.", "The forces are those of its calculated antiferromagnetic order at 0 K.", "The remaining notes are on the crystal's structure and ground state.", "One compound that might be among its lowest competing phases, Cu₅Co₁₉O₃₂ (structure by analogy, space group R3m, with 56 atoms in its primitive cell), went uncalculated, so the energy above the hull may be too low.", "The crystal has moments on Cu, which has no U, and in our tests on such compounds the gap in r²SCAN+U was typically a third of HSE06's."]}, "run_times": {"this_property": ["r²SCAN+U single point, 48 runs (spin-polarised): from 20 s (10 atoms, 288 k-points) to 95 s (20 atoms, 144 k-points) on 16 vCPUs, summing to 46 min.", "PBEsol+U single point, 9 runs (10 atoms, spin-polarised): from 11 s (100 k-points) to 46 s (8×8×8 k-mesh) on 4 vCPUs, summing to 3.4 min.", "PBEsol+U relaxation (10 atoms, 6×6×6 k-mesh, spin-polarised, 7 steps): 29 s on 16 vCPUs (Intel Xeon).", "PBEsol+U search for the lowest filling of the orbitals (10 atoms, 3×3×3 k-mesh, spin-polarised, light settings): 97 s on 4 vCPUs (Intel Xeon).", "PBEsol+U single point with band energies (10 atoms, 432 k-points, bands at 247 k-points, spin-polarised): 23 s on 16 vCPUs (Intel Xeon).", "PBEsol+U single point with band energies, 2 runs (10 atoms, 432 k-points, spin-polarised): 47 s (bands at 30 k-points) and 57 s (bands at 67 k-points) on 4 vCPUs (Intel Xeon).", "PBEsol+U DFPT permittivity and Born charges with their ground state (10 atoms, 432 k-points, further k-points of its own for the field's response, spin-polarised): 2.9 min on 16 vCPUs (Intel Xeon).", "phonopy, phonon spectrum and thermal properties from given force constants (10 atoms): 5 s on 4 vCPUs (Intel Xeon).", "phonopy, phonon density of states from given force constants (10 atoms): 3 s on 4 vCPUs (Intel Xeon).", "phonopy, phonon dispersion from given force constants (10 atoms): 2 s on 4 vCPUs (Intel Xeon).", "Together these used 14 vCPU-hours."]}}